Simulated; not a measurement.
{"formula": "AlOF", "space_group": "P4_12_12", "property": "band gap", "method": {"name": "HSE06, without phonons or spin–orbit coupling, but for the values that name the coupling", "program": "dft"}, "caution": "The crystal's structure or ground state is in some doubt; see the notes after the results.", "structure": {"cell": {"a": 4.78, "c": 5.314}, "sites": [["Al", "4a", 0.0677, 0.0677, 0], ["O", "4a", 0.3295, 0.3295, 0], ["F", "4a", 0.6787, 0.6787, 0]], "relaxed_in": "r²SCAN", "starting_structure": "a calculated one from the Open Quantum Materials Database"}, "values": {"band_gap_eV": 7.12, "gap_type": "direct", "valence_top_at": "Γ", "conduction_bottom_at": "Γ", "least_direct_gap_eV": 7.12, "band_gap_with_spin_orbit_eV": 7.12}, "ground_state": {"method": "r²SCAN", "program": "dft", "energy_above_hull_meV_per_atom": 61, "band_gap_eV": 5.99, "magnetic_order": "none"}, "notes_on_the_results": {"notes": ["Spin–orbit coupling doesn't change the gap in r²SCAN on this structure, and so is taken not to change HSE06's.", "The remaining notes are on the crystal's structure and ground state.", "Another structure of this formula, one from the Materials Project in space group Pnma, lies 27 meV per atom below the crystal."], "on_the_method": {"known_error": "In our tests on 19 crystals other than halides to which it gave over 6 eV, HSE06 missed the measured gap, mostly an edge of absorption, by 0.65 eV on average, and was usually too narrow."}}, "run_times": {"this_property": ["HSE06 single point with band energies (12 atoms, 54 k-points, bands at 1 k-point): 7 s on 16 vCPUs (AMD EPYC).", "r²SCAN+SOC single point with band energies (12 atoms, 5×5×5 k-mesh, with a search for the band edges over many further k-points): 11 s on 16 vCPUs (AMD EPYC).", "Together these used 4.8 vCPU-minutes.", "Of these, the runs added for a study of the band edges with spin–orbit coupling (methods run: r²SCAN+SOC) used 2.9 vCPU-minutes.", "A calculation may also rest on runs that weren't added for it."]}}